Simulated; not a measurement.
{"formula": "La5Sb2AsN", "space_group": "P4/mmm", "property": "Mössbauer parameters", "of": {"nucleus": "121Sb"}, "method": {"name": "r²SCAN+rVV10", "program": "dft", "known_error": "In our tests its isomer shifts missed 16 measured ones by 0.5 mm/s on average, and its quadrupole couplings missed 83 measured ones of various elements, three of them Sb's, by 10% in the median."}, "notes": ["The parameters are for atoms at rest. Velocities are for the γ ray of 37.13 keV. The coupling is eQVzz, for the ground level's tabulated quadrupole moment Q of −543 mb (Stone, IAEA, INDC(NDS)-0833, 2021).", "The isomer shift is against InSb, from the density at the nucleus by a straight line that is fitted to the measured shifts of 16 sites. In our tests that line put InSb itself at +0.47 mm/s, and not at zero. How well it ranks similar crystals hasn't been tested.", "Spin–orbit coupling is left out, which can move the gradients at and beside Sb. In our tests it moved some heavy elements' by next to nothing, and Bi's in Bi₂Se₃ by over half."], "caution": "Some of these results are doubtful; see the notes after them.", "structure": {"cell": {"a": 4.751, "c": 11.902}, "sites": [["La", "1a", 0, 0, 0], ["La", "2e", 0, 0.5, 0.5], ["La", "2h", 0.5, 0.5, 0.244], ["Sb", "2g", 0, 0, 0.2857], ["As", "1c", 0.5, 0.5, 0], ["N", "1d", 0.5, 0.5, 0.5]], "relaxed_in": "r²SCAN+rVV10", "starting_structure": "a calculated one from the Alexandria database"}, "values": {"sites": {"Sb": {"isomer_shift_mm_per_s": 1.48, "quadrupole_coupling_mm_per_s": 0.14, "Vzz_1e21_V_per_m2": -0.33, "asymmetry": 0, "Vzz_axis": "along c (towards a neighbouring La)"}}}, "ground_state": {"method": "r²SCAN+rVV10", "program": "dft", "energy_above_hull_meV_per_atom": 103, "magnetic_order": "none", "kind_of_order_is_decided_in_this_method": false}, "notes_on_the_results": {"notes": ["At Sb, a coarser mesh of k-points changes the quadrupole coupling by 0.02 mm/s.", "By Löwdin's projections, Sb's valence shell holds 1.53 s and 3.86 p electrons, of which the p orbital along the axis of Vzz holds 1.29 electrons, and the two across it 1.29 each on average. These counts move charge from anions to cations, so they compare only between sites with like neighbours, and to about 0.03 electron. In our tests an imbalance of under 0.2 electron followed the gradient poorly. In a few test crystals an s electron was worth about −19 mm/s of shift, and a p electron +1.", "The remaining notes are on the crystal's structure and ground state.", "The magnetic order is undecided, since the lowest states are too close to rank with confidence."]}, "run_times": {"this_property": ["r²SCAN+rVV10 single point with electric field gradients, 2 runs (9 atoms): 11 s (1,440 k-points) and 22 s (726 k-points) on 16 vCPUs.", "r²SCAN+rVV10 single point (9 atoms, 384 k-points): 73 s on 4 vCPUs (Intel Xeon).", "Together these used 14 vCPU-minutes."]}}